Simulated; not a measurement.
{"formula": "Sr2GaAsN", "space_group": "P2_1/m", "property": "band gap", "method": {"name": "HSE06, without phonons or spin–orbit coupling", "program": "dft", "known_error": "In our tests HSE06 left no gap in two magnets that are measured to have one of about 1 eV or more."}, "notes": ["The calculation keeps the crystal's symmetry, so it could miss a gap that needs orbitals or charges to order, or atoms to pair."], "caution": "The crystal's structure or ground state is in some doubt; see the notes after the results.", "structure": {"cell": {"a": 6.764, "b": 3.964, "c": 9.1, "beta": 108.02}, "sites": [["Sr", "2e", 0.2011, 0.25, 0.4649], ["Sr", "2e", 0.2013, 0.25, 0.8715], ["Ga", "2e", 0.5272, 0.25, 0.2849], ["As", "2e", 0.6915, 0.25, 0.8263], ["N", "2e", 0.8194, 0.25, 0.3269]], "relaxed_in": "r²SCAN", "starting_structure": "a calculated one from the Alexandria database"}, "values": {"band_gap_eV": 0.0}, "ground_state": {"method": "r²SCAN", "program": "dft", "energy_above_hull_meV_per_atom": 115, "band_gap_eV": 0.0, "magnetic_order": "ferromagnetic", "kind_of_order_is_decided_in_this_method": false}, "notes_on_the_results": {"notes": ["Neither spin has a gap at the Fermi level in HSE06.", "The remaining notes are on the crystal's structure and ground state.", "The magnetic order is undecided, since no order with opposed spins was tried. DFT often gives a metal weak moments that the real one lacks, so this one's may not be real."]}, "run_times": {"this_property": ["HSE06 single point with band energies (10 atoms, 72 k-points, bands at 5 k-points, spin-polarised): 42 s on 16 vCPUs (AMD EPYC)."]}}